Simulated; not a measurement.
{"formula": "La2AlGe3", "space_group": "Imm2", "property": "orbital make-up of the electronic states", "method": {"name": "r²SCAN, with Löwdin's projections of the states", "program": "our DFT code", "known_error": "In our tests on 61 crystals, our DFT code and VASP agreed within 0.05 eV on a centre and 1 point on a share nine times in ten, but another choice of orbitals often changes a share by 10 to 60% of itself, and typically moves a centre by 0.1 eV, or by 0.3 for an early metal's d and 0.7 for a metal's p."}, "notes": ["Our DFT code projects the states on free atoms' orbitals, made orthogonal by Löwdin's method, and our own script averages over energy, so counts and shares are approximate.", "A shell's centre is the mean energy of the middle 80% of its filled states, over all its element's atoms, and its marks are the means around their 10% and 90% points. Its count includes its share of the bonds, so a formally empty shell has one too.", "Energies are from the Fermi level, and states are counted down to −12 eV, or −17 for La 5d, Al 3p, Ge 4s and Ge 4p. A shell may have gaps between its marks, so its centre is a mean and needn't be a level. Weight in a distant band can pull a mark far out, and the centre too.", "Densities of states are of both spins, and are converged to about 5%, except beside narrow peaks and in dips. Those at the Fermi level are averaged over about 0.1 eV, so beside a steep edge they take in its tail.", "The rest of the states lies in shells that aren't named, such as most elements' outer s, or in no orbital, as between the atoms. Most metals' empty p shells aren't projected on, so their neighbours' counts and shares take in part of that weight.", "The d shell of La is wide enough to take in part of the neighbours' states, so its weight in the filled states and at the Fermi level can be too high.", "The f shell of La is empty in the free atom, so its count is mixed in from other states, and its weight in the filled states and at the Fermi level depends much on the projection."], "caution": "The crystal's structure or ground state is in some doubt; see the notes after the results.", "values": {"filled_shells": {"La 5d": {"electrons_per_atom": 2.2, "centre_eV": -2.35, "lower_mark_eV": -7.7, "upper_mark_eV": -0.5}, "La 4f": {"electrons_per_atom": 0.2, "centre_eV": -1.66, "lower_mark_eV": -5.5, "upper_mark_eV": -0.1}, "Al 3p": {"electrons_per_atom": 2.0, "centre_eV": -3.43, "lower_mark_eV": -9.3, "upper_mark_eV": -1.0}, "Ge 4s": {"electrons_per_atom": 1.3, "centre_eV": -9.15, "lower_mark_eV": -11.2, "upper_mark_eV": -3.7}, "Ge 4p": {"electrons_per_atom": 2.8, "centre_eV": -3.35, "lower_mark_eV": -7.3, "upper_mark_eV": -1.4}}, "states_at_the_fermi_level_per_eV_per_atom": 0.4, "mean_states_per_eV_per_atom_in_ranges_from_the_fermi_level": {"−1.5 to 0 eV": 0.4, "−0.3 to 0 eV": 0.38, "0 to 0.3 eV": 0.46, "0 to 1.5 eV": 0.67}, "shares_at_the_fermi_level_percent": {"La 5d": 41, "Ge 4p": 24, "Ge 4s": 11, "La 4f": 10, "Al 3p": 7, "the rest": 7}, "states_at_the_fermi_level_per_eV_per_atom_of_its_element": {"La 5d": 0.5, "La 4f": 0.12, "Al 3p": 0.16, "Ge 4s": 0.088, "Ge 4p": 0.19}}, "structure": {"cell": {"a": 4.358, "b": 4.547, "c": 14.499}, "sites": [["La", "2a", 0, 0, 0], ["La", "2b", 0, 0.5, 0.2437], ["Al", "2a", 0, 0, 0.4138], ["Ge", "2a", 0, 0, 0.5822], ["Ge", "2b", 0, 0.5, 0.6616], ["Ge", "2b", 0, 0.5, 0.831]], "relaxed_in": "r²SCAN", "starting_structure": "a calculated one from the Materials Project"}, "ground_state": {"method": "r²SCAN", "program": "our DFT code", "energy_above_hull_meV_per_atom": 23, "magnetic_order": "none"}, "notes_on_the_results": {"notes": ["Within 1.5 eV of the Fermi level the density of states, per eV and atom and averaged over about 0.1 eV, is highest (1.14) at the upper end of that range. Within 1.5 eV of the Fermi level it is lowest (0.26) at −0.65 eV.", "The remaining notes are on the crystal's structure and ground state.", "Another structure of this formula, one built by analogy in space group Pnma, lies 17 meV per atom below the crystal."]}, "run_times": {"this_property": ["Our DFT code, r²SCAN single point with density of states (6 atoms, 9×9×9 k-mesh, 16×16×16 k-mesh for the density of states): 40 s on 16 vCPUs (AMD EPYC)."]}}